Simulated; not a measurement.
{"formula": "CoRhGa2", "space_group": "P4/mmm", "property": "electric field gradients and quadrupole couplings", "method": {"name": "r²SCAN", "program": "dft", "known_error": "In our tests on 74 crystals, none a known magnet or with a U, 83 quadrupole couplings lay typically 10% from the measured ones, but small ones can be far off, and in four salts with nearly degenerate d orbitals Fe's Mössbauer splittings were mostly 1.6 to 3 times too large."}, "notes": ["The gradients are for atoms at rest. Vzz is the tensor's principal value of largest size. A coupling is the size of eQVzz/h, for the isotope's tabulated quadrupole moment Q (Stone, IAEA, INDC(NDS)-0833, 2021).", "The gradients are those of the magnetic state, whose order, uneven filling of the orbitals or slight distortion can give a site a gradient or an asymmetry that the structure's symmetry forbids. Where it makes a site's atoms differ, the largest is given. An NQR line leaves out the hyperfine field of that order, which would split it.", "The remaining notes are on the crystal's structure and ground state.", "r²SCAN puts the magnetic metals Cr, Fe and Co too low in energy beside many of their compounds, so one that has been made can seem unstable, most of all where that element is among its competing phases.", "r²SCAN can give a metal moments that are too large, or that the real one lacks, and can choose the wrong order."], "caution": "Some of these results are doubtful; see the notes after them.", "values": {"sites": {"Co": {"Vzz_1e21_V_per_m2": 1.19, "asymmetry": 0.71, "isotope": "59Co", "quadrupole_coupling_size_MHz": 12.1, "highest_NQR_line_MHz": 2.45}, "Rh": {"Vzz_1e21_V_per_m2": -1.88, "asymmetry": 0.81}, "Ga": {"Vzz_1e21_V_per_m2": 0.69, "asymmetry": 0.85, "Vzz_axis": "at right angles to c", "isotope": "69Ga", "quadrupole_coupling_size_MHz": 2.85, "highest_NQR_line_MHz": 1.59}}}, "structure": {"cell": {"a": 2.926, "c": 5.914}, "sites": [["Co", "1a", 0, 0, 0], ["Rh", "1b", 0, 0, 0.5], ["Ga", "2h", 0.5, 0.5, 0.2363]], "relaxed_in": "r²SCAN", "starting_structure": "a calculated one from the Alexandria database"}, "ground_state": {"method": "r²SCAN", "program": "dft", "energy_above_hull_meV_per_atom": 7, "magnetic_order": "antiferromagnetic"}, "notes_on_the_results": {"notes": ["By Löwdin's projections, Ga's p orbital along the axis of Vzz holds 0.76 electrons, and the two across it 0.78 each on average. These counts move charge from anions to cations, so they compare only between sites with like neighbours, and to about 0.03 electron. In our tests an imbalance of under 0.2 electron followed the gradient poorly.", "At Co and Rh, a coarser mesh of k-points may change the gradient by up to a quarter, or by 0.04 × 10²¹ V/m² where it is small.", "Where the asymmetry is near 1, Vzz's sign and axis say little.", "The remaining notes are on the crystal's structure and ground state.", "Learned potentials relaxed some other structures of this formula and put them higher, and DFT didn't calculate them, so one may still be lower.", "In its magnetic order, a distortion strains the crystal by up to 0.5%, which is averaged out in the structure that is given."]}, "run_times": {"this_property": ["r²SCAN single point with electric field gradients, 2 runs (8 atoms, spin-polarised): 57 s (1,792 k-points) and 1.8 min (3,800 k-points) on 16 vCPUs (AMD EPYC).", "r²SCAN single point (8 atoms, 2,048 k-points, spin-polarised): 1.7 min on 16 vCPUs (AMD EPYC).", "Together these used 71 vCPU-minutes."]}}